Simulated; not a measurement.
{"formula": "Co3Se4O10Cl2", "space_group": "C2/m", "property": "magnetic ground state among collinear orders", "method": {"name": "r²SCAN+U (U = 2.3 eV on Co)", "program": "dft", "known_error": "On oxides and halides with a U in our tests, it told rightly whether a magnet has a net moment or is an antiferromagnet in 158 of 184, missed measured ordered moments by 0.3 μB on average, and gave an order to 10 of 11 that really have none. Its competing phases and elements may have used one too. Put on one zero, their energies agreed within 0.13 meV per atom in nine of ten, but about one magnetic run in fifty ended in another state."}, "notes": ["The moments are spins alone, and a site's is that within a sphere whose radius is about 0.4 of its atom's shortest bond.", "A label such as Co1 counts that element's sites, in the structure's order.", "In our tests on oxides, the gap in r²SCAN with a U missed measured ones by 0.5 eV on average, and was about as often too wide as too narrow."], "caution": "Some of these results are doubtful; see the notes after them.", "structure": {"cell": {"a": 7.261, "b": 13.992, "c": 5.88, "beta": 107.32}, "sites": [["Co", "2a", 0, 0, 0], ["Co", "4h", 0, 0.1285, 0.5], ["Se", "8j", 0.1521, 0.3386, 0.7749], ["Cl", "4i", 0.2103, 0, 0.7482], ["O", "4h", 0, 0.387, 0.5], ["O", "8j", 0.1403, 0.1085, 0.2363], ["O", "8j", 0.1877, 0.2253, 0.7126]], "relaxed_in": "r²SCAN+U (U = 2.3 eV on Co)", "starting_structure": "a calculated one from the Materials Project"}, "values": {"magnetic_order": "ferrimagnetic", "kind_of_order_is_decided_in_this_method": true, "net_moment_μB_per_formula_unit": 3.0, "magnetisation_T": 0.12, "site_moments_μB": {"Co1": -2.62, "Co2": 2.6}, "list_of_orders": [{"order": "the ground state's order (spins opposed in all of the Co1–Co2 pairs at 3.44 Å, none of the Co2–Co2 pairs at 3.59 Å and none at 4.98 Å)", "energy_meV_per_magnetic_atom": -3.2}, {"order": "spins opposed in half of the Co1–Co2 pairs at 3.44 Å, none of the Co2–Co2 pairs at 3.59 Å and none at 4.98 Å", "energy_meV_per_magnetic_atom": -2.0}, {"order": "spins opposed in half of the Co1–Co2 pairs at 3.44 Å, none of the Co2–Co2 pairs at 3.59 Å and all at 4.98 Å", "energy_meV_per_magnetic_atom": -1.9}, {"order": "parallel spins", "energy_meV_per_magnetic_atom": 0}]}, "ground_state": {"method": "r²SCAN+U", "program": "dft", "energy_above_hull_meV_per_atom": 0}, "notes_on_the_results": {"notes": ["By their coarse meshes of k-points, the list's energies can be several meV off.", "Spins are opposed in all of the Co1–Co2 pairs at 3.45 Å and in none of the Co2–Co2 pairs at 3.60 Å.", "This is the lowest state found from ten collinear starts. The list's distances and energies, per Co, are from rougher runs with fewer k-points, on the structure relaxed from parallel spins. With the two compared states relaxed and with the full k-points, this state lies 3.2 meV per Co below parallel spins. The list leaves out further states, from −1.2 up.", "The electrons with a U may settle in several states, and this is the lowest that a search found in this cell. The orbitals with a U have less symmetry than the starting structure, and the atoms were free to follow."]}}